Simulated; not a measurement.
{"conductor": "Mo (bcc)", "boundary": "Σ3 (111)[1-10] symmetric tilt boundary", "disorientation_deg": 60.0, "guest": "B", "series": ["The resistance that guests add to the Σ3 (111)[1-10] symmetric tilt boundary of Mo (bcc)", "The resistance that B adds to conductors' grain boundaries"], "method": "Landauer transmission at zero bias between two semi-infinite perfect crystals, from plane-wave PAW DFT in our DFT code, in r²SCAN, PBEsol and LAK (the meta-GGA of Lebeda, Aschebrock and Kümmel), all on one structure. The junction's potential comes from a slab of 54 atoms, with about 15 Å or more of each crystal, k-points that span 38 Å or more, a Gaussian smearing of 0.1 eV and no search for lower electronic states. The program then solved that slab again with Fermi–Dirac occupations at 300 K, on k-points that it chose for an error of 1% in the resistance (891 inequivalent ones in r²SCAN, where the table of runs counts the first run's). Each crystal's potential comes from a bulk run of its own. The plane waves fade out smoothly around 450 eV in r²SCAN, 300 eV in PBEsol and 570 eV in LAK. The conductance per area, G, is averaged over the electrons' energies at 300 K, with the atoms at rest, and is summed over 1,384 inequivalent k-points in r²SCAN, which the program refined. With G₁ and G₂ the perfect crystals' ballistic conductances, the specific resistance is 1/G − (1/G₁ + 1/G₂)/2, a formula that takes the arriving electrons' directions to be randomised. 1 fΩ m² is 10⁻¹⁵ Ω m². Those sizes and methods are of the cell with 5.82 guests per nm². The clean boundary has the same cutoffs, in its own repeat.", "structure_found_by": "The clean boundary is flat, ordered and at 0 K. 2,861 trials on interatomic potentials, ranked by the learned potential PET-MAD, proposed its forms. r²SCAN relaxed the best in a periodic bicrystal, whose boundaries are about 14 Å apart, and this is the lowest that ended soundly, or the simplest that ties with it. It was then set between two perfect crystals at r²SCAN's lattice, which were held at the offset of that bicrystal's grains, and r²SCAN relaxed the 19 Å between them again, in a slab with about 7 Å or more of each. At 1.45 guests per nm², a learned potential proposed the guest's sites, r²SCAN relaxed 8 of them, and the lowest sound one was taken. Each denser cell starts from that site in a smaller repeat, with no new search, so it needn't be the lowest form at its coverage, and whether it would form wasn't calculated. Every cell was relaxed as a bicrystal with guests at one of its two boundaries, whose grains could part and slide, and then between perfect crystals as the clean one was. The guests are an ordered array, and not a random one. The dilute guest had no moment over 0.1 μB, so no cell has spin.", "tests": "On 15 ordered grain boundaries in 11 conductors, 25 Å of each crystal in the slab changed the resistance by at most 0.5%. Relaxing a region about 10 Å thicker around each of those boundaries changed its resistance by at most 2%. As a second code, SIESTA with TBtrans repeated 200 of our smaller ordered boundaries in PBEsol, on the same structures and by the same formula. Of those, 95 had a guest, and 183 were drawn at random. It gave no result on 2 more. Our DFT code's whole resistance differed from SIESTA's by a median 1.3%, and by at most 20%. In seven null tests, in which the guest was the host's own atom in a shaken supercell, the resistance came within 1.5% of the clean boundary's, and our margin for a real change is twice that. Without the refined run, what the guests add in the main method moved by a median 0.2% of the clean boundary's resistance, and by at most 3%, in 51 cells of 19 cases. A null test at copper's coherent twin was then 3.6% off, so without that run the margin is 7% at a boundary that reflects under a tenth.", "lab_check": "We found no usable measurement of what a known amount of an impurity adds to a boundary's resistance. On elemental metals' clean boundaries this method missed its lab check, as in earlier studies, since real polycrystals resisted up to several times as much.", "the_dilute_site": {"about": "In r²SCAN, PBEsol and RPBE, on r²SCAN's structures, scaled to each method's lattice, at a fixed length and at 0 K. A negative energy favours the boundary over the guest's lowest site in the bulk. In 20 tests, twice the area moved such an energy by about 0.04 eV on average (3 to 6% of the mean size), and by 0.2 eV at most. The lab check above isn't of these energies.", "sort": "an added atom", "distance_from_the_boundary's_plane_A": 0.01, "segregation_energy_eV": {"r²SCAN": -2.84, "PBEsol": -2.78, "RPBE": -2.51}}, "by_coverage": [{"guests_per_nm2": 1.45, "guests'_spacing_along_their_rows_and_between_those_A": [8.9, 7.7], "doubts": ["Some of these results are doubtful; see the notes after them."], "results": {"r²SCAN": {"specific_resistance_fOhm_m2": 0.782, "conductance_per_fOhm_m2": 0.622, "perfect_crystal's_ballistic_conductance_per_fOhm_m2": 1.21, "percent_of_channels_reflected": 48.6, "program's_estimate_of_the_k_sum's_error_in_the_conductance_percent": 0.8}, "PBEsol": {"specific_resistance_fOhm_m2": 0.766, "conductance_per_fOhm_m2": 0.6395, "perfect_crystal's_ballistic_conductance_per_fOhm_m2": 1.25, "percent_of_channels_reflected": 49.0, "program's_estimate_of_the_k_sum's_error_in_the_conductance_percent": 0.8}, "LAK": {"specific_resistance_fOhm_m2": 0.817, "conductance_per_fOhm_m2": 0.5961, "perfect_crystal's_ballistic_conductance_per_fOhm_m2": 1.16, "percent_of_channels_reflected": 48.7, "program's_estimate_of_the_k_sum's_error_in_the_conductance_percent": 0.8}}, "clean_boundary's_specific_resistance_fOhm_m2": {"r²SCAN": 0.785, "PBEsol": 0.77, "LAK": 0.804}, "added_resistance_fOhm_m2": {"r²SCAN": -0.003, "PBEsol": -0.004, "LAK": 0.013}, "added_as_percent_of_the_clean": {"r²SCAN": 0, "PBEsol": 0, "LAK": 2}, "agreement": "The change is within our margin of 3% in every method.", "in_r²SCAN": {"guest's_neighbours_within_1.25_times_its_shortest_bonds_A": {"Mo": [2.13, 2.13, 2.51, 2.51, 2.52]}, "widening_over_the_clean_boundary_A": 0.12, "grains'_slide_from_the_start_A": 0.25, "largest_change_in_a_distance_under_3.5_A_from_the_start_A": 0.12, "guest's_Bader_charge_e": -0.87}, "notes_on_the_results": {"doubts": ["In LAK this cell or the clean one lacks the second, refined self-consistent run, so their difference is less sure."]}}, {"guests_per_nm2": 2.91, "guests'_spacing_along_their_rows_and_between_those_A": [4.5, 7.7], "results": {"r²SCAN": {"specific_resistance_fOhm_m2": 0.793, "conductance_per_fOhm_m2": 0.6177, "perfect_crystal's_ballistic_conductance_per_fOhm_m2": 1.21, "percent_of_channels_reflected": 49.0, "program's_estimate_of_the_k_sum's_error_in_the_conductance_percent": 0.7}, "PBEsol": {"specific_resistance_fOhm_m2": 0.775, "conductance_per_fOhm_m2": 0.6355, "perfect_crystal's_ballistic_conductance_per_fOhm_m2": 1.25, "percent_of_channels_reflected": 49.3, "program's_estimate_of_the_k_sum's_error_in_the_conductance_percent": 0.7}, "LAK": {"specific_resistance_fOhm_m2": 0.819, "conductance_per_fOhm_m2": 0.5957, "perfect_crystal's_ballistic_conductance_per_fOhm_m2": 1.16, "percent_of_channels_reflected": 48.8, "program's_estimate_of_the_k_sum's_error_in_the_conductance_percent": 0.8}}, "clean_boundary's_specific_resistance_fOhm_m2": {"r²SCAN": 0.785, "PBEsol": 0.77, "LAK": 0.804}, "added_resistance_fOhm_m2": {"r²SCAN": 0.008, "PBEsol": 0.006, "LAK": 0.015}, "added_as_percent_of_the_clean": {"r²SCAN": 1, "PBEsol": 1, "LAK": 2}, "agreement": "The change is within our margin of 3% in every method.", "in_r²SCAN": {"guest's_neighbours_within_1.25_times_its_shortest_bonds_A": {"Mo": [2.16, 2.16, 2.34, 2.34, 2.44, 2.44]}, "widening_over_the_clean_boundary_A": 0.18, "grains'_slide_from_the_start_A": 0.3, "largest_change_in_a_distance_under_3.5_A_from_the_start_A": 0.46, "guest's_Bader_charge_e": -0.94}}, {"guests_per_nm2": 5.82, "guests'_spacing_along_their_rows_and_between_those_A": [4.5, 3.9], "results": {"r²SCAN": {"specific_resistance_fOhm_m2": 0.77, "conductance_per_fOhm_m2": 0.6264, "perfect_crystal's_ballistic_conductance_per_fOhm_m2": 1.21, "percent_of_channels_reflected": 48.3, "program's_estimate_of_the_k_sum's_error_in_the_conductance_percent": 0.7}, "PBEsol": {"specific_resistance_fOhm_m2": 0.765, "conductance_per_fOhm_m2": 0.6388, "perfect_crystal's_ballistic_conductance_per_fOhm_m2": 1.25, "percent_of_channels_reflected": 48.9, "program's_estimate_of_the_k_sum's_error_in_the_conductance_percent": 0.6}, "LAK": {"specific_resistance_fOhm_m2": 0.78, "conductance_per_fOhm_m2": 0.6097, "perfect_crystal's_ballistic_conductance_per_fOhm_m2": 1.16, "percent_of_channels_reflected": 47.6, "program's_estimate_of_the_k_sum's_error_in_the_conductance_percent": 0.7}}, "clean_boundary's_specific_resistance_fOhm_m2": {"r²SCAN": 0.785, "PBEsol": 0.77, "LAK": 0.804}, "added_resistance_fOhm_m2": {"r²SCAN": -0.014, "PBEsol": -0.005, "LAK": -0.024}, "added_as_percent_of_the_clean": {"r²SCAN": -2, "PBEsol": -1, "LAK": -3}, "agreement": "The change is within our margin of 3% in every method.", "in_r²SCAN": {"guest's_neighbours_within_1.25_times_its_shortest_bonds_A": {"Mo": [2.16, 2.16, 2.57, 2.57, 2.58]}, "widening_over_the_clean_boundary_A": 0.34, "grains'_slide_from_the_start_A": 0.28, "largest_change_in_a_distance_under_3.5_A_from_the_start_A": 0.2, "guest's_Bader_charge_e": -0.87}}], "the_boundary": {"about": "In r²SCAN, for the clean boundary in the periodic bicrystal. A bond joins atoms within 3.8 Å. An atom is disturbed if its neighbours lie, as a root mean square, over a tenth of the shortest bond from their places in either grain.", "lattice_constants_A": [3.151, 3.151, 3.151], "energy_J_m2": 2.026, "excess_volume_A3_per_A2": 0.26, "repeat's_area_A2": 17.2, "the_boundary's_plane_is": "no mirror or glide plane", "disturbed_atoms_per_nm2": 29.1, "net_bonds_missing_per_nm2": 23.3, "shortest_distances_A": {"bicrystal": {"Mo–Mo": 2.44}, "bulk": {"Mo–Mo": 2.73}}}, "structure_at_5.82_guests_per_nm2": {"guest's_place_among_the_atoms_between_counted_from_0": 11, "repeat_in_the_plane_A": [[4.4559, 0.0, 0.0], [2.2279, 3.8589, 0.0]], "lower_crystal": {"fills_the_heights_below_A": 4.235, "vectors_A": [[2.2279, -3.8589, 0.0], [4.4559, 0.0, 0.0], [2.2279, -1.2863, 0.9096]], "atoms_A": [["Mo", 1.105, 0.655, 6.509]]}, "atoms_between_A": [["Mo", 5.561, 3.227, 4.694], ["Mo", 3.333, 1.941, 5.589], ["Mo", 1.105, 0.654, 6.512], ["Mo", 5.561, 3.227, 7.416], ["Mo", 3.333, 1.94, 8.33], ["Mo", 1.105, 0.653, 9.213], ["Mo", 5.561, 3.226, 10.155], ["Mo", 3.333, 1.939, 11.07], ["Mo", 1.106, 0.653, 11.931], ["Mo", 5.562, 3.225, 12.827], ["Mo", 3.335, 1.936, 14.086], ["B", 1.106, 0.646, 14.086], ["Mo", 5.565, 3.218, 15.346], ["Mo", 1.11, 0.645, 16.242], ["Mo", 3.338, 1.932, 17.102], ["Mo", 5.566, 3.218, 18.018], ["Mo", 1.11, 0.645, 18.959], ["Mo", 3.338, 1.931, 19.842], ["Mo", 5.566, 3.217, 20.756], ["Mo", 1.111, 0.644, 21.66], ["Mo", 3.339, 1.93, 22.583], ["Mo", 5.567, 3.217, 23.479]], "upper_crystal": {"fills_the_heights_above_A": 23.937, "vectors_A": [[-2.2279, 3.8589, 0.0], [-4.4559, 0.0, 0.0], [-2.2279, 1.2863, 0.9096]], "atoms_A": [["Mo", 1.111, 0.644, 21.663]]}}, "run_times": ["r²SCAN relaxation between two leads, in our DFT code, 2 runs (37 to 38 atoms): 53 to 79 s each on 16 vCPUs (AMD EPYC).", "r²SCAN relaxation of a bicrystal and its third vector, in our DFT code, 2 runs (120 to 121 atoms): 15 to 21 s each on one H200.", "r²SCAN relaxation between two leads, in our DFT code, 2 runs (75 to 149 atoms): 16 to 19 s each on one H200.", "r²SCAN transmission in our DFT code, 4 runs (53 to 213 atoms): 240 to 7,096 s each on one H200.", "PBEsol transmission in our DFT code, 2 runs (107 to 213 atoms): 290 to 5,088 s each on one H200.", "transmission in our DFT code, with no result as it passed its time limit: 7,204 s on one H200.", "LAK transmission in our DFT code, in which at least one calculation stopped for want of memory (213 atoms): 677 s on 32 vCPUs (AMD EPYC).", "LAK transmission in our DFT code, 2 runs (54 to 213 atoms): 337 to 424 s each on one H200.", "r²SCAN transmission in our DFT code, 2 runs (53 to 54 atoms): 563 to 896 s each on 32 vCPUs (AMD EPYC, Intel Xeon).", "PBEsol transmission in our DFT code, 2 runs (53 to 54 atoms): 3,158 to 5,355 s each on 32 vCPUs (AMD EPYC).", "LAK transmission in our DFT code (53 atoms): 22,974 s on 32 vCPUs (AMD EPYC).", "r²SCAN relaxation of a bicrystal and its third vector, in our DFT code, 4 runs (30 to 61 atoms): 35 to 228 s each on 16 vCPUs (AMD EPYC).", "LAK transmission in our DFT code (107 atoms): 2,558 s on one H100.", "transmission in our DFT code, with no result as it passed its time limit: 36,004 s on 32 vCPUs (AMD EPYC)."]}